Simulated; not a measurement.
{"formula": "Sn5TeSe4", "space_group": "C2/m", "property": "Seebeck coefficient against doping and temperature", "of": {"carriers": "holes"}, "method": {"name": "Boltzmann equation at a constant relaxation time, on HSE06's bands with spin–orbit coupling, as our own script fitted them to its levels and r²SCAN's", "program": "The DFT code and BoltzTraP2 26.3.1", "known_error": "In our tests on 16 doped crystals with gaps under 1 eV in r²SCAN, it missed 66 measured coefficients by 20 μV/K in the median, and nine in ten by under 70. Our checks add no k-points between the lines that a note describes, so a value can occasionally be off by several times what they show, above all where many bands cross near an edge, as in a supercell."}, "notes": ["Each mass is that of one parabolic band with as many holes and the same conductivity or Seebeck coefficient. Those are of the holes alone, and count the undoped crystal's own among them.", "The values without an axis are for grains of all orientations side by side. In so low a symmetry the axes are the conductivity's principal ones, which are found anew at each doping and temperature.", "While one sign of carrier conducts, the coefficient depends on how the relaxation time changes with energy, and not on its length. The second set of values has scattering in proportion to the density of states, which in doped crystals missed measurements by more, nearly always falling short, and sometimes had the wrong sign.", "Doping only moves the Fermi level in the static crystal's bands, which is crude at 10²¹ per cm³. Phonon drag and polarons are left out, and whether the crystal can be so doped or so heated isn't calculated.", "The remaining notes are on the crystal's structure and ground state.", "The ground state's two gaps alone don't show whether spin–orbit coupling has inverted the bands."], "caution": "Some of these results are doubtful; see the notes after them.", "values": {"net_doping_per_cm3": [1e+18, 1e+19, 1e+20, 1e+21], "seebeck_coefficient_microvolt_per_K": {"300 K": [163, 196, 59, 41], "600 K": [-3, 116, 120, 69], "900 K": [6, 46, 160, 90]}, "seebeck_coefficient_with_scattering_by_density_of_states_microvolt_per_K": {"300 K": [216, 144, 28, 16], "600 K": [90, 136, 60, 11], "900 K": [71, 86, 82, 12]}, "seebeck_coefficient_by_axis_microvolt_per_K": {"best conducting": {"300 K": [147, 190, 60, null], "600 K": [-10, 109, 121, null], "900 K": [5, 45, 160, 91]}, "second": {"300 K": [null, 200, 59, 38], "600 K": [null, 128, 121, 65], "900 K": [16, 56, 161, 86]}, "third": {"300 K": [null, null, 59, 44], "600 K": [null, 110, 120, 72], "900 K": [-2, 38, 160, 92]}}, "conductivity_over_relaxation_time_1e18_per_ohm_m_s": {"300 K": [null, 2.2, 20, 140], "600 K": [3.0, 3.5, 19, 140], "900 K": [8.1, 8.3, 19, 130]}, "conductivity_over_relaxation_time_by_axis_1e18_per_ohm_m_s": {"best conducting": {"300 K": [0.4, 2.3, 20, 140], "600 K": [3.2, 3.7, 19, 140], "900 K": [8.4, 8.6, 19, 130]}, "second": {"300 K": [0.35, 2.2, 20, 140], "600 K": [2.9, 3.5, 19, 140], "900 K": [8.0, 8.3, 19, 130]}, "third": {"300 K": [null, null, 19, 140], "600 K": [2.9, 3.4, 18, 130], "900 K": [7.9, 8.1, 18, 130]}}, "undoped_seebeck_coefficient_microvolt_per_K": {"300 K": -66, "600 K": -20, "900 K": 1}, "undoped_seebeck_coefficient_with_scattering_by_density_of_states_microvolt_per_K": {"300 K": null, "600 K": 81, "900 K": 69}, "undoped_seebeck_coefficient_by_axis_microvolt_per_K": {"best conducting": {"300 K": -82, "600 K": -26, "900 K": 0}, "second": {"300 K": null, "600 K": null, "900 K": 11}, "third": {"300 K": null, "600 K": null, "900 K": -7}}, "undoped_conductivity_over_relaxation_time_1e18_per_ohm_m_s": {"300 K": null, "600 K": 3.0, "900 K": 8.1}, "undoped_conductivity_over_relaxation_time_by_axis_1e18_per_ohm_m_s": {"best conducting": {"300 K": 0.34, "600 K": 3.2, "900 K": 8.4}, "second": {"300 K": null, "600 K": 2.9, "900 K": 8.0}, "third": {"300 K": 0.28, "600 K": 2.9, "900 K": 7.9}}, "undoped_carriers_of_each_sign_per_cm3": {"300 K": 6.5e+17, "600 K": 7.5e+18, "900 K": 2.4e+19}, "fermi_level_below_the_valence_band_top_eV": {"300 K": [-0.04, 0.02, 0.17, 0.49], "600 K": [-0.04, -0.01, 0.15, 0.48], "900 K": [-0.03, -0.01, 0.12, 0.46]}, "conductivity_mass_in_electron_masses": {"300 K": [null, 0.13, 0.14, 0.2], "600 K": [0.14, 0.14, 0.15, 0.21], "900 K": [0.15, 0.15, 0.16, 0.22]}, "seebeck_mass_in_electron_masses": {"300 K": [0.43, 0.44, 0.43, 1.4], "600 K": [0.45, 0.46, 0.5, 1.2], "900 K": [0.53, 0.54, 0.6, 1.1]}, "highest_power_factor_over_relaxation_time_1e10_W_per_m_K2_s": {"300 K": null, "600 K": 67, "900 K": 110}, "doping_at_that_power_factor_per_cm3": {"300 K": null, "600 K": 9e+20, "900 K": 8e+20}, "seebeck_coefficient_at_that_power_factor_microvolt_per_K": {"300 K": null, "600 K": 75, "900 K": 100}, "with_a_coefficient_of_at_least_100_microvolt_per_K": {"highest_power_factor_over_relaxation_time_1e10_W_per_m_K2_s": {"300 K": null, "600 K": 31}, "doping_at_that_power_factor_per_cm3": {"300 K": null, "600 K": 2e+20}, "seebeck_coefficient_at_that_power_factor_microvolt_per_K": {"300 K": null, "600 K": 101}}, "gap_of_these_bands_eV": 0.14}, "structure": {"cell": {"a": 14.183, "b": 4.281, "c": 10.487, "beta": 119.41}, "sites": [["Sn", "2a", 0, 0, 0], ["Sn", "4i", 0.2036, 0, 0.8088], ["Sn", "4i", 0.3947, 0, 0.6088], ["Te", "2c", 0, 0, 0.5], ["Se", "4i", 0.2032, 0, 0.2926], ["Se", "4i", 0.4067, 0, 0.1067]], "relaxed_in": "r²SCAN+rVV10", "starting_structure": "a calculated one from the Alexandria database"}, "ground_state": {"method": "r²SCAN+rVV10", "program": "dft", "energy_above_hull_meV_per_atom": 40, "magnetic_order": "none"}, "notes_on_the_results": {"notes": ["The bands are r²SCAN's, corrected by a fit to HSE06's own levels at 53 k-points. Near the edges the fit misses a point that is left out of it by about 7 meV, on average.", "The bands have a gap of 0.14 eV, against a gap of 0.16 eV in r²SCAN with spin–orbit coupling. A narrow gap or an overlap can change much with the method, and these results with it. HSE06 was made self-consistent on a thin k-mesh, which can widen a narrow gap by about 0.05 eV.", "Within 0.3 eV of their top, the valence bands have maxima at the zone-boundary point k = (0, 0, 0.5) (one valley), at a point near k = (0.93, 0.01, −0.51) (one valley, 0.01 eV lower) and at a point near k = (0.43, 0.49, −0.44) (2 valleys, 0.05 eV lower). Here k is in the reciprocal axes of the conventional cell. Valleys with a barrier of under 15 meV between them count as one. Where two bands cross, the interpolation can make the crossing look like a valley.", "The sums count the calculated bands' states within 1.2 eV of the band edges, with BoltzTraP2's limit on the Fermi function's argument (fd._FD_XMAX) set to 60. For the second set, our script finds the mean squared velocity at each energy in bins of 0.005 meV, on up to eight randomly shifted k-meshes.", "BoltzTraP2 interpolated the bands from 3,166 k-points that symmetry leaves distinct, and misses further points near the edges by about 1 meV. The crystal's lattice planes lie up to 9.1 Å apart, so each k-point near a band edge was put on a line of 12 across the zone, at right angles to those planes. As a check, the sums were repeated with lines of half as many, and with a Fourier series that is smoother from one line to the next, and on a coarser mesh of the interpolated bands, each time with other random shifts. That changes the given tables of Seebeck coefficients and conductivities by 5% or less, with a coefficient's size taken as at least 86 μV/K and at most 500. Any that it changes by over 5%, or doesn't give, is null, as is an axis's coefficient wherever its conductivity is. So is any mass or power factor that rests on one, or itself changes by over 10%, or whose best doping isn't settled.", "If the real crystal has a gap, even HSE06 may leave it too narrow or closed, since the structure was relaxed without one, which can move the bonds that set it.", "The undoped crystal's own electrons and holes change the coefficient by 10 μV/K or more up to 10¹⁸ per cm³ at 300 K, up to 10¹⁹ at 600 K and up to 10²⁰ at 900 K, and the second set's often at heavier doping and lower temperature too. Those values, of which some even have their sign reversed, hang on the gap, and on giving electrons and holes the same relaxation time.", "The undoped values hang on the gap, and the coefficient above all on the assumption that electrons and holes have the same relaxation time. At 600 K the two sets disagree even in its sign, so the bands alone don't settle it.", "The highest power factor is sought among the dopings of 10¹⁷ to 10²¹ per cm³ that give the coefficient the carriers' own sign, and leave the Fermi level within 0.5 eV of the gap. At 600 K its coefficient is under 100 μV/K in size, so the carriers' own conduction of heat would leave a poor thermoelectric.", "The remaining notes are on the crystal's structure and ground state.", "The ground state's bands, in r²SCAN+rVV10, touch or overlap only slightly, and that functional can close a real gap."]}, "run_times": {"this_property": ["r²SCAN single point, 2 runs (10 atoms): 11 s (36 k-points) and 22 s (144 k-points) on 4 vCPUs (Intel Xeon).", "r²SCAN single point with band energies, 3 runs (10 atoms, 108 k-points): from 9 s (bands at 64 k-points) to 13 s (bands at 141 k-points) on 16 vCPUs, summing to 32 s.", "r²SCAN single point with band energies (10 atoms, 108 k-points, bands at 12 k-points): 20 s on 4 vCPUs (Intel Xeon).", "r²SCAN+SOC single point with band energies, 13 runs (10 atoms, 81 k-points): from 15 s (bands at 11 k-points) to 90 s (bands at 80 k-points) on 16 vCPUs, summing to 7.6 min.", "Gaussian-process model of a hybrid's correction to the bands, 4 runs: 2 s each on 4 vCPUs (Intel Xeon), summing to 8 s.", "HSE06+SOC single point with band energies, 4 runs (10 atoms, 24 k-points, light settings): from 62 s (bands at 9 k-points) to 83 s (bands at 12 k-points) on 32 vCPUs (AMD EPYC), summing to 4.6 min.", "r²SCAN+SOC single point with band energies, 24 runs (10 atoms, 81 k-points): from 29 s to 3.0 min (both of those: bands at 100 k-points) on 16 vCPUs (Intel Xeon), summing to 43 min.", "BoltzTraP2, band interpolation and Boltzmann transport, 3 runs (10 atoms, 8 bands): from 79 s (2,404 irreducible k-points) to 3.2 min (3,166 irreducible k-points) on 16 vCPUs, summing to 7.6 min.", "BoltzTraP2, band interpolation and Boltzmann transport (10 atoms, 8 bands, 3,166 irreducible k-points): 87 s on 4 vCPUs (AMD EPYC).", "BoltzTraP2, band interpolation and search for valleys (10 atoms, 8 bands, 776 irreducible k-points): 14 s on 4 vCPUs (Intel Xeon).", "Together these used 18 vCPU-hours."]}}